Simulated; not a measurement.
{"formula": "MgInGaSe4", "space_group": "I-4", "property": "Bader charges", "method": {"name": "r²SCAN+rVV10, with Bader's analysis of the density", "program": "our DFT code", "known_error": "In our tests on over 100 crystals, our DFT code's and VASP's mean charges of an element differed by 0.01 e in the median, and by about 0.3 e at most, in perchlorates, where our DFT code's match a calculation with all the electrons."}, "notes": ["A Bader charge is not an oxidation state: in a salt it's usually smaller, and in an alloy it also counts how the atoms share the space.", "Our own script averages the atoms' charges, and gives any maximum of the density on a bond between two like atoms of a non-metal or metalloid to those atoms.", "The remaining notes are on the crystal's structure and ground state.", "The gap in r²SCAN+rVV10 is typically 20 to 30% too narrow, by our tests."], "values": {"mean_charges_e": {"Mg": 1.64, "In": 1.14, "Ga": 1.08, "Se": -0.97}, "mean_basin_volumes_Å3": {"Mg": 6.9, "In": 20.8, "Ga": 14.6, "Se": 36.6}}, "structure": {"cell": {"a": 5.873, "c": 10.936}, "sites": [["Mg", "2a", 0, 0, 0], ["In", "2b", 0, 0, 0.5], ["Ga", "2c", 0, 0.5, 0.25], ["Se", "8g", 0.2461, 0.2509, 0.8594]], "relaxed_in": "r²SCAN+rVV10", "starting_structure": "a calculated one from the Alexandria database"}, "ground_state": {"method": "r²SCAN+rVV10", "program": "our DFT code", "energy_above_hull_meV_per_atom": 7, "magnetic_order": "none"}, "run_times": {"this_property": ["Our DFT code, r²SCAN+rVV10 single point with Bader charges (7 atoms, 200 k-points): 23 s on 4 vCPUs (AMD EPYC)."]}}